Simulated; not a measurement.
{"formula": "SrEu2(PO4)2", "space_group": "R-3m", "property": "band gap", "method": {"name": "HSE06, without phonons or spin–orbit coupling", "program": "our DFT code", "known_error": "In our tests on three rock-salt chalcogenides of divalent europium, HSE06's gap was 1 to 1.5 eV narrower than the measured one, and we have no test on its other compounds."}, "notes": ["The least direct gap is taken within one spin.", "With divalent europium this gap depends on the code: VASP's is usually about 0.3 eV narrower than our DFT code's.", "HSE06's band edges were sought on its k-mesh, at points where the ground state's bands lie at or near their edges, and where its own levels pointed to a narrower gap. So a place that symmetry doesn't fix is usually taken from those bands, and is only rough.", "HSE06 with spin–orbit coupling isn't set up here for magnets.", "Coordinates of k are in the reciprocal axes of the conventional cell.", "The remaining notes are on the crystal's structure and ground state.", "r²SCAN can make the volume of a compound of divalent Eu 5% too small.", "r²SCAN puts europium's filled 4f states too high, so the real gap may be much wider than r²SCAN's.", "r²SCAN can choose the wrong magnetic order, or give one to a crystal that really has none."], "caution": "The crystal's structure or ground state is in some doubt; see the notes after the results.", "values": {"band_gap_eV": 3.74, "gap_type": "indirect, but nearly direct", "valence_top_at": "near k = (0.2, 0.2, 0)", "conduction_bottom_at": "near k = (0.13, 0, 1.4)", "least_direct_gap_eV": 3.76, "least_direct_gap_at": "near k = (0.13, 0, 1.4)", "band_gap_with_spin_orbit_eV": null}, "structure": {"cell": {"a": 5.385, "c": 19.778}, "sites": [["Sr", "3a", 0, 0, 0], ["Eu", "6c", 0, 0, 0.2053], ["P", "6c", 0, 0, 0.4064], ["O", "6c", 0, 0, 0.329], ["O", "18h", 0.1561, 0.8439, 0.5669]], "relaxed_in": "r²SCAN", "starting_structure": "a calculated one, made by putting other elements into a structure from the Materials Project or the Crystallography Open Database and relaxing it with the learned potential PET-OMat"}, "ground_state": {"method": "r²SCAN", "program": "our DFT code", "energy_above_hull_meV_per_atom": 8, "band_gap_eV": 1.53, "magnetic_order": "ferromagnetic", "kind_of_order_is_decided_in_this_method": false}, "notes_on_the_results": {"notes": ["Both edges belong to the majority spin.", "The remaining notes are on the crystal's structure and ground state.", "Going by its formulas, the lowest mixture of competing phases holds more trivalent Eu than the crystal does. r²SCAN binds that ion too weakly, and so puts the crystal too low against that mixture.", "The magnetic order is undecided, since the lowest states are too close to rank with confidence.", "The gap depends on the order: in r²SCAN and on the same k-points, another state, with opposed spins and no net moment, has a gap that is 0.12 eV wider."]}, "run_times": {"this_property": ["Our DFT code, HSE06 single point with band energies (13 atoms, 50 k-points, bands at 5 k-points, spin-polarised): 37 s on 16 vCPUs (Intel Xeon)."]}}